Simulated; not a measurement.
{"formula": "Sn2WO5", "space_group": "P2_1/c", "property": "effective masses", "method": {"name": "r²SCAN+rVV10 without spin–orbit coupling or phonons, as the bare bands' conductivity masses, averaged over each edge's carriers at 300 K", "program": "The DFT code and BoltzTraP2 26.3.1", "known_error": "We have no test on bands as narrow as its holes', whose masses depend strongly on the functional, and whose real carriers often hop as small polarons, while in our tests the electrons' masses of 12 semiconductors were 8% off HSE06's."}, "notes": ["A carrier's mass is the harmonic mean over directions.", "The distance to the next band is the least at one k-point, among the states within 0.1 eV of the edge.", "Spin–orbit coupling on its heavy atoms can change the masses markedly.", "Coordinates of k are in the reciprocal axes of the conventional cell.", "The remaining notes are on the crystal's structure and ground state.", "The gap in r²SCAN+rVV10 is typically 20 to 30% too narrow, by our tests."], "values": {"electron_mass_mₑ": 1.9, "electron_masses_by_direction_mₑ": {"at 2° from the normal to the bc plane": 1.3, "along b": 2.0, "at 2° from c": 3.3}, "electron_density_of_states_mass_mₑ": 2.8, "effective_density_of_conduction_states_at_300_K_per_cm3": 1.2e+20, "conduction_bottom_at": "near k = (0.03, 0, 0.21)", "distance_to_the_next_conduction_band_eV": 0.0, "hole_mass_mₑ": 3.1, "hole_masses_by_direction_mₑ": {"at 7° from the normal to the bc plane": 2.0, "at 7° from c": 3.2, "along b": 6.3}, "hole_density_of_states_mass_mₑ": 4.8, "effective_density_of_valence_states_at_300_K_per_cm3": 2.6e+20, "valence_top_at": "zone-boundary point k = (0, 0.5, 0)", "distance_to_the_next_valence_band_eV": 0.0}, "structure": {"cell": {"a": 7.943, "b": 13.651, "c": 10.61, "beta": 114.41}, "sites": [["Sn", "4e", 0.059, 0.1501, 0.1083], ["Sn", "4e", 0.1931, 0.0982, 0.7984], ["Sn", "4e", 0.2601, 0.6476, 0.041], ["Sn", "4e", 0.4036, 0.6019, 0.7297], ["W", "4e", 0.2243, 0.168, 0.4626], ["W", "4e", 0.4317, 0.6736, 0.3954], ["O", "4e", 0.0161, 0.2157, 0.4862], ["O", "4e", 0.1479, 0.0587, 0.3755], ["O", "4e", 0.1756, 0.2372, 0.2921], ["O", "4e", 0.2212, 0.7193, 0.4167], ["O", "4e", 0.3082, 0.1134, 0.6507], ["O", "4e", 0.3119, 0.1809, 0.0617], ["O", "4e", 0.3516, 0.5633, 0.3046], ["O", "4e", 0.3741, 0.7419, 0.2206], ["O", "4e", 0.4825, 0.119, 0.9201], ["O", "4e", 0.4856, 0.1773, 0.5161]], "relaxed_in": "r²SCAN+rVV10", "starting_structure": "a calculated one from the Materials Project"}, "ground_state": {"method": "r²SCAN+rVV10", "program": "dft", "energy_above_hull_meV_per_atom": 29, "magnetic_order": "none"}, "notes_on_the_results": {"notes": ["Two bands meet at the valence top."]}, "run_times": {"this_property": ["r²SCAN+rVV10 single point with band energies, 7 runs (64 atoms, 12 k-points): from 18 s (bands at 2 k-points) to 5.1 min (bands at 320 k-points) on 16 vCPUs (AMD EPYC), summing to 19 min.", "BoltzTraP2, band interpolation and Boltzmann transport (64 atoms, 15 bands, 502 irreducible k-points): 11 s on 4 vCPUs (AMD EPYC).", "Together these used 5.1 vCPU-hours."]}}